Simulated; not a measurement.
{"formula": "Sc2Ni3Ge4", "space_group": "Cmce", "property": "plasma frequency and Fermi velocity", "method": {"name": "r²SCAN", "program": "The DFT code and BoltzTraP2 26.3.1", "known_error": "In our tests on 28 metals, its plasma frequencies missed the measured ones by 13% in the median and were mostly too high, most of all in the magnets Fe and FeSn, at 1.7 and 2.6 times the measured."}, "notes": ["BoltzTraP2 interpolated the bands from 914 irreducible k-points. The sums over the Fermi surface are at 300 K, without spin–orbit coupling. The plasma frequency is Drude's, unscreened. All electrons are taken to have one mean free path λ, which isn't calculated. Correlations that make electrons heavier are left out."], "structure": {"cell": {"a": 5.4, "b": 13.941, "c": 7.017}, "sites": [["Sc", "8f", 0, 0.1093, 0.4063], ["Ni", "4a", 0, 0, 0], ["Ni", "8e", 0.25, 0.2723, 0.25], ["Ge", "8e", 0.25, 0.4422, 0.25], ["Ge", "8f", 0, 0.182, 0.0289]], "relaxed_in": "r²SCAN", "starting_structure": "a calculated one from the Alexandria database"}, "values": {"plasma_frequency_eV": 3.28, "rms_fermi_velocity_1e5_m_per_s": 3.43, "resistivity_times_mean_free_path_1e-16_ohm_m2": 16.8, "lowest_plasma_frequency_eV": 3.12, "highest_plasma_frequency_eV": 3.37, "resistivity_times_mean_free_path_along_best_axis_1e-16_ohm_m2": 15.8, "resistivity_times_mean_free_path_along_worst_axis_1e-16_ohm_m2": 17.9}, "ground_state": {"method": "r²SCAN", "program": "dft", "energy_above_hull_meV_per_atom": 40, "magnetic_order": "none"}, "notes_on_the_results": {"notes": ["The plasma frequency is 3.37 eV along a, 3.36 along c and 3.12 along b, with a root mean square of 3.28. On their own k-mesh, these sums have 0.51 states per eV and atom at the Fermi level.", "The resistivity times λ is 15.8 × 10⁻¹⁶ Ω m² along a, 16.7 along c and 17.9 along b, with a harmonic mean of 16.8."]}, "run_times": {"this_property": ["r²SCAN single point with band energies, 7 runs (18 atoms, 160 k-points): from 16 s (bands at 70 k-points) to 56 s (bands at 914 k-points) on 16 vCPUs, summing to 3.7 min.", "BoltzTraP2, band interpolation and Boltzmann transport, 4 runs (18 atoms, 8 bands): from 2 s (70 irreducible k-points) to 5 s (914 irreducible k-points) on 4 vCPUs (AMD EPYC), summing to 12 s.", "Together these used 59 vCPU-minutes."]}}